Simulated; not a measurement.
{"subject": "A step of wet etching: the Si–Br bond of Si(SiH₃)₃–Br, attacked in water by OH⁻, with 6 further water molecules", "context": "The cluster is a free molecule that stands for one site of silicon after a halogen's etch, with no lattice to hold it. The etchant is met in TMAH, KOH and ammonia baths. Clusters and etchants are crossed systematically, so this needn't be a workable etch, and one step's rate isn't a film's etch rate.", "cluster_smiles": "[SiH3][Si:1]([SiH3])([SiH3])[Br:2]", "etchant_smiles": "[OH-:3]", "numbered_atoms": "1 is the centre, 2 leaves it, and 3 or an atom like it attacks. Protons on N, O, S and halogens are free to move, so the names are of the starting forms.", "total_charge": -1, "method": {"search": "A learned potential (OrbMol-v2), with a correction for the solvent that we fitted to DFT, searched at random for the complexes, intermediates and saddles, with protons passing directly or by way of the other molecules. It kept only paths on which the named etchant breaks the named bond, though a water may bind the centre too, and which leave the cluster's other bonds whole. So an attack by another of the molecules, on another bond or on a capping group may be faster. Most of that search ran on a quicker network that we taught to copy the potential, which then refined the lowest. All structures are closed shells, so no path by way of radicals, or of the solid's own electrons and holes, was searched.", "structures_and_vibrations": "B3LYP-D4 in PySCF, in a C-PCM continuum of water with SMD's radii (but at least 2 Å for metals), then converged the lowest candidates, followed each saddle downhill to both its ends by relaxations in short steps, and gave the vibrations, by differences of its forces. Its basis is def2-SVP on H to F, and def2-TZVP on heavier atoms without the main groups' f functions, with diffuse functions on N, chalcogens and halogens. Every structure, vibration and energy here is from DFT or beyond. ", "energies": "Final energies are single points by PySCF, in the def2-TZVPD basis with density fitting, in SMD's continuum of water at 25 °C, with SMD18's radii for Br and I and at least 2 Å for each metal. Elements past Kr have def2's scalar-relativistic core potentials, and there is no other relativity, no spin–orbit coupling and no counterpoise correction. The second continuum is C-PCM, with 1.2 times the van der Waals radii (1.32 Å for H, and at least 2.4 Å for metals) and no surface tensions. The values in a vacuum are on the same structures. There most ions with two or more negative charges don't bind their last electrons, which only the basis holds in. CCSD(T) is a composite estimate of its basis limit in a vacuum, with ωB97M-V's solvation energy added: Hartree–Fock in quadruple zeta, MP2's correlation extrapolated from triple and quadruple zeta (both by PySCF), and Psi4's DLPNO-CCSD(T) less its local MP2 in triple zeta, with its normal cut-offs, but for a tight one on pairs and looser ones on triples. The bases are jun-cc-pV(n+d)Z for H, B to F and Al to Cl, cc-pwCVnZ for the d block, and aug-cc-pwCVnZ less its highest diffuse shell for the heavier p block, with core potentials from Cu on. The d block's outer cores and the heavier p block's d shells are correlated, and other cores are frozen. On 14 small reactions of ours, the local approximation was 0.014 eV (0.6% of their mean size) from canonical CCSD(T) on average, and at most 0.04 eV (3%), and bound every complex a little too weakly.", "charges_and_bond_orders": "Charges, Wiberg's bond orders (both in intrinsic atomic orbitals) and frontier levels are ωB97M-V's in SMD. Atoms are numbered by their lines in that point's own structure, and angles are in degrees.", "free_energies": "A free energy adds to each method's energy the zero-point and thermal terms of a rigid rotor and harmonic oscillator, with Grimme's free-rotor entropy for soft modes, at 1 mol/L. Each state is the lowest arrangement that was found for it, with no symmetry number or entropy of conformers, so values are for one bond. Changes of conformer and of hydrogen bonds, the moves of protons away from an intermediate's centre or within the reactants' and products' complexes, and a metal's uptake of water are all taken to be fast.", "barriers_and_rates": "The barrier is the largest rise in free energy along the path, from the separate reactants, their complex, or any intermediate that is reached before that rise's top. B3LYP-D4, with estimated thermal terms, judges which minima off the path are so reached. But where such a minimum seemed deep enough to raise the barrier, and its way in lay within about 30 kJ/mol of that top, ωB97M-V at 25 °C settles it for all methods. Every method's barrier is along the path that is lowest by ωB97M-V, which needn't be its own lowest. Rates are Eyring's, with no tunnelling or recrossing. The continuum is that of pure water at 25 °C at every temperature, which is a rough stand-in for a hot or concentrated bath, and its own entropy is counted in the energy. Bringing molecules together costs a gas's entropy here, so a barrier from the separate reactants probably grows too fast with temperature, by roughly 15 kJ/mol in 100 K, and these rates give no reliable activation energy."}, "known_errors": "These calculations missed their check against measurements, in every method. On 31 measured rates of molecules in water, ωB97M-V's barriers are 13 kJ/mol (17%) off on average, which is over a hundredfold in rate. It orders 49 of 53 clearly different pairs of molecules' rates rightly, but its differences are about as far off as the measured ones are large. Against 19 etch rates of Si, Ge and their compounds, each taken as one site's barrier, it's 27 kJ/mol (30%) off, and orders only 16 of 21 clear pairs rightly, so it doesn't predict selectivities. Its 22 activation energies are 30 kJ/mol (51%) too low on average. No molecule tested an oxidation, fluoride's attack on Si, or any bond of Si or Ge but Si–O, and nothing tested HfO₂, ZrO₂, a low-k film or any III–V compound but AlN. Water's own path also runs in such a bath, so a barrier above water's doesn't mean that this etchant slows the step. In our own tests, three new searches in place of the one, with an earlier and less thorough way of following them up, moved 102 barriers by 4 kJ/mol (6%) on average, 13 of them by over 10, and by at most 26. Converging and vibrating the structures again in a triple-zeta basis on every atom moved 21 smaller cases' barriers by 1.2 kJ/mol (1.4%) on average, and by at most 4. The forces leave out the grid's response. Adding it, on a finer grid, moved 34 structures' free energies by 0.3 kJ/mol on average (0.4% of a typical barrier), and by at most 3.", "separate_reactants": {"about": "The zero of every level is the cluster alone at 1 mol/L, and the etchant together with its waters at 1 mol/L, each in the continuum. The etchant's waters are arranged as in a further search, for forms with fewer hydrogen bonds, whose softer vibrations lower the free energy. ", "cluster": {"centre": "Si2", "centre's_charge": 0.14, "centre's_neighbours": [{"atoms": "Si2–Br5", "group": "Br, which leaves", "length_ang": 2.303, "bond_order": 0.86, "charge": -0.32, "hydrogen_bonds_accepted": 0}, {"atoms": "Si2–Si1", "group": "SiH₃", "length_ang": 2.346, "bond_order": 0.97, "charge": 0.42, "angle_from_the_leaving_atom": 106}, {"atoms": "Si2–Si3", "group": "SiH₃", "length_ang": 2.346, "bond_order": 0.97, "charge": 0.42, "angle_from_the_leaving_atom": 106}, {"atoms": "Si2–Si4", "group": "SiH₃", "length_ang": 2.346, "bond_order": 0.97, "charge": 0.42, "angle_from_the_leaving_atom": 106}], "highest_filled_eV": -9.547, "lowest_empty_eV": 0.407}, "etchant_with_its_waters": {"molecules": "OH⁻ + 6 H₂O", "highest_filled_eV": -10.06}}, "mechanism": "direct: no adduct of the new group was found to lie on the path", "lowest_path_found": [{"point": "the reactants' complex", "molecules": "Si₄H₉Br + OH⁻ + 6 H₂O", "free_energy_at_25_C_kJ_per_mol": {"ωB97M-V": 33.2, "PBE0-D3(BJ)": 37.6, "r²SCAN-D4": 35.2, "LC-ωPBE-D3(BJ)": 37.7, "ωB97M-V in C-PCM": 30.9}, "energy_without_thermal_terms_by_ωB97M-V_kJ_per_mol": -39.7, "centre": "Si2", "centre's_charge": 0.17, "centre's_neighbours": [{"atoms": "Si2–Br5", "group": "Br, which leaves", "length_ang": 2.379, "bond_order": 0.74, "charge": -0.41, "hydrogen_bonds_accepted": 0}, {"atoms": "Si2–Si1", "group": "SiH₃", "length_ang": 2.343, "bond_order": 0.98, "charge": 0.43, "angle_from_the_leaving_atom": 97}, {"atoms": "Si2–Si3", "group": "SiH₃", "length_ang": 2.344, "bond_order": 0.97, "charge": 0.43, "angle_from_the_leaving_atom": 103}, {"atoms": "Si2–Si4", "group": "SiH₃", "length_ang": 2.344, "bond_order": 0.97, "charge": 0.42, "angle_from_the_leaving_atom": 98}]}, {"point": "held point 1", "what": "No lower saddle was found for this part, in which Si2–O12 forms, Si2–Br5 breaks, H25 moves from O8 to O10 and H33 moves from O12 to O8. In its place this is the structure relaxed with Si2–O12 held apart, from which DFT falls to the bonded side when it's let go.", "force_left_on_that_bond_eV_per_ang": 0.11, "free_energy_at_25_C_kJ_per_mol": {"ωB97M-V": 36.7, "PBE0-D3(BJ)": 38.7, "r²SCAN-D4": 35.1, "LC-ωPBE-D3(BJ)": 42.0, "ωB97M-V in C-PCM": 33.2}, "energy_without_thermal_terms_by_ωB97M-V_kJ_per_mol": -33.6, "centre": "Si2", "centre's_charge": 0.14, "centre's_neighbours": [{"atoms": "Si2–Br5", "group": "Br, which leaves", "length_ang": 2.321, "bond_order": 0.83, "charge": -0.34, "hydrogen_bonds_accepted": 0}, {"atoms": "Si2–Si1", "group": "SiH₃", "length_ang": 2.346, "bond_order": 0.98, "charge": 0.42, "angle_from_the_leaving_atom": 103}, {"atoms": "Si2–Si3", "group": "SiH₃", "length_ang": 2.346, "bond_order": 0.98, "charge": 0.43, "angle_from_the_leaving_atom": 103}, {"atoms": "Si2–Si4", "group": "SiH₃", "length_ang": 2.354, "bond_order": 0.97, "charge": 0.43, "angle_from_the_leaving_atom": 106}, {"atoms": "Si2–O12", "group": "OH₂", "length_ang": 3.366, "bond_order": 0, "charge": -0.78, "hydrogen_bonds_accepted": 1, "angle_from_the_leaving_atom": 171}]}, {"point": "the products' complex", "molecules": "Si₄H₁₀O + Br⁻ + 6 H₂O", "free_energy_at_25_C_kJ_per_mol": {"ωB97M-V": -77.4, "PBE0-D3(BJ)": -75.5, "r²SCAN-D4": -78.0, "LC-ωPBE-D3(BJ)": -68.5, "ωB97M-V in C-PCM": -92.7}, "energy_without_thermal_terms_by_ωB97M-V_kJ_per_mol": -157.6, "centre": "Si2", "centre's_charge": 0.49, "centre's_neighbours": [{"atoms": "Si2–Br5", "group": "Br, which leaves", "length_ang": 5.69, "bond_order": 0, "charge": -0.8, "hydrogen_bonds_accepted": 3}, {"atoms": "Si2–Si1", "group": "SiH₃", "length_ang": 2.347, "bond_order": 0.97, "charge": 0.39}, {"atoms": "Si2–Si3", "group": "SiH₃", "length_ang": 2.353, "bond_order": 0.96, "charge": 0.36}, {"atoms": "Si2–Si4", "group": "SiH₃", "length_ang": 2.353, "bond_order": 0.96, "charge": 0.37}, {"atoms": "Si2–O6", "group": "OH", "length_ang": 1.678, "bond_order": 0.73, "charge": -0.86, "hydrogen_bonds_accepted": 2}]}], "barrier": {"at_25_C_kJ_per_mol": {"ωB97M-V": 36.7, "PBE0-D3(BJ)": 38.7, "r²SCAN-D4": 35.2, "LC-ωPBE-D3(BJ)": 42.0, "ωB97M-V in C-PCM": 33.2}, "range_over_the_methods_kJ_per_mol": 8.8, "that_range_as_percent_of_ωB97M-V's_barrier": 24, "by_ωB97M-V_it_runs": "from the separate reactants to held point 1", "its_parts_by_ωB97M-V_kJ_per_mol": {"energy_in_a_vacuum": -81.4, "the_continuum": 47.9, "zero_point_energy": 9.9, "thermal_enthalpy": -3.0, "minus_T_times_entropy": 63.4}, "the_same_rise_by_the_structures'_B3LYP-D4_kJ_per_mol": 40.4}, "rates": [{"celsius": 25, "barrier_by_ωB97M-V_kJ_per_mol": 36.7, "log10_of_the_rate_per_second_with_1_mol_per_L_of_etchant": {"ωB97M-V": 6.4, "PBE0-D3(BJ)": 6.0, "r²SCAN-D4": 6.6, "LC-ωPBE-D3(BJ)": 5.4, "ωB97M-V in C-PCM": 7.0}, "log10_of_the_dilute_rate_constant_from_the_separate_reactants_by_ωB97M-V_L_per_mol_s": 6.4}, {"celsius": 80, "barrier_by_ωB97M-V_kJ_per_mol": 48.4, "log10_of_the_rate_per_second_with_1_mol_per_L_of_etchant": {"ωB97M-V": 5.7, "PBE0-D3(BJ)": 5.4, "r²SCAN-D4": 5.9, "LC-ωPBE-D3(BJ)": 4.9, "ωB97M-V in C-PCM": 6.2}}], "another_path": {"mechanism": "associative: the centre takes a new group, and the bond breaks afterwards", "points": ["the reactants' complex", {"point": "held point 2", "what": "No lower saddle was found for this part, in which Si2–O12 forms. In its place this is the structure relaxed with Si2–O12 held apart, from which DFT falls to the bonded side when it's let go.", "force_left_on_that_bond_eV_per_ang": 0.11, "free_energy_at_25_C_kJ_per_mol": {"ωB97M-V": 42.3, "PBE0-D3(BJ)": 41.9, "r²SCAN-D4": 42.1, "LC-ωPBE-D3(BJ)": 45.4, "ωB97M-V in C-PCM": 39.1}, "energy_without_thermal_terms_by_ωB97M-V_kJ_per_mol": -23.5, "centre": "Si2", "centre's_charge": 0.14, "centre's_neighbours": [{"atoms": "Si2–Br5", "group": "Br, which leaves", "length_ang": 2.321, "bond_order": 0.83, "charge": -0.34, "hydrogen_bonds_accepted": 0}, {"atoms": "Si2–Si1", "group": "SiH₃", "length_ang": 2.354, "bond_order": 0.97, "charge": 0.44, "angle_from_the_leaving_atom": 106}, {"atoms": "Si2–Si3", "group": "SiH₃", "length_ang": 2.347, "bond_order": 0.98, "charge": 0.42, "angle_from_the_leaving_atom": 103}, {"atoms": "Si2–Si4", "group": "SiH₃", "length_ang": 2.346, "bond_order": 0.98, "charge": 0.42, "angle_from_the_leaving_atom": 103}, {"atoms": "Si2–O12", "group": "OH₂", "length_ang": 3.366, "bond_order": 0, "charge": -0.79, "hydrogen_bonds_accepted": 1, "angle_from_the_leaving_atom": 172}], "other_imaginary_modes_counted_as_real_per_cm": ["16i"]}, {"point": "intermediate 1", "what": "an adduct", "molecules": "Si₄H₁₁OBr + OH⁻ + 5 H₂O", "free_energy_at_25_C_kJ_per_mol": {"ωB97M-V": 16.9, "PBE0-D3(BJ)": 15.0, "r²SCAN-D4": 13.6, "LC-ωPBE-D3(BJ)": 18.7, "ωB97M-V in C-PCM": 5.4}, "energy_without_thermal_terms_by_ωB97M-V_kJ_per_mol": -57.2, "centre": "Si2", "centre's_charge": 0.34, "centre's_neighbours": [{"atoms": "Si2–Br5", "group": "Br, which leaves", "length_ang": 2.891, "bond_order": 0.25, "charge": -0.69, "hydrogen_bonds_accepted": 0}, {"atoms": "Si2–Si1", "group": "SiH₃", "length_ang": 2.34, "bond_order": 0.98, "charge": 0.41, "angle_from_the_leaving_atom": 81}, {"atoms": "Si2–Si3", "group": "SiH₃", "length_ang": 2.339, "bond_order": 0.98, "charge": 0.41, "angle_from_the_leaving_atom": 80}, {"atoms": "Si2–Si4", "group": "SiH₃", "length_ang": 2.34, "bond_order": 0.98, "charge": 0.42, "angle_from_the_leaving_atom": 80}, {"atoms": "Si2–O12", "group": "OH₂", "length_ang": 1.83, "bond_order": 0.49, "charge": -0.73, "hydrogen_bonds_accepted": 1, "angle_from_the_leaving_atom": 179}]}, {"point": "saddle 1", "what": "Between the two ends of its descents, Si2–Br5 breaks, H25 moves from O8 to O10, H32 moves from O11 to O8 and H33 moves from O12 to O11.", "unstable_mode_per_cm": "610i", "that_mode_mostly_changes": ["O11–H33", "O12–H33"], "free_energy_at_25_C_kJ_per_mol": {"ωB97M-V": 11.6, "PBE0-D3(BJ)": 7.5, "r²SCAN-D4": 3.6, "LC-ωPBE-D3(BJ)": 11.9, "ωB97M-V in C-PCM": -0.7}, "energy_without_thermal_terms_by_ωB97M-V_kJ_per_mol": -53.5, "note": "By ωB97M-V, with the thermal terms, it lies under a neighbouring minimum, and so is no barrier from that side.", "centre": "Si2", "centre's_charge": 0.38, "centre's_neighbours": [{"atoms": "Si2–Br5", "group": "Br, which leaves", "length_ang": 3.021, "bond_order": 0.19, "charge": -0.73, "hydrogen_bonds_accepted": 0}, {"atoms": "Si2–Si1", "group": "SiH₃", "length_ang": 2.342, "bond_order": 0.98, "charge": 0.4, "angle_from_the_leaving_atom": 78}, {"atoms": "Si2–Si3", "group": "SiH₃", "length_ang": 2.342, "bond_order": 0.97, "charge": 0.4, "angle_from_the_leaving_atom": 78}, {"atoms": "Si2–Si4", "group": "SiH₃", "length_ang": 2.341, "bond_order": 0.98, "charge": 0.41, "angle_from_the_leaving_atom": 78}, {"atoms": "Si2–O12", "group": "OH₂", "length_ang": 1.774, "bond_order": 0.55, "charge": -0.77, "hydrogen_bonds_accepted": 1, "angle_from_the_leaving_atom": 178}], "other_changing_bonds": [{"atoms": "O8–H25", "length_ang": 1.05, "bond_order": 0.62}, {"atoms": "O8–H32", "length_ang": 1.514, "bond_order": 0.21}, {"atoms": "O10–H25", "length_ang": 1.473, "bond_order": 0.24}, {"atoms": "O11–H32", "length_ang": 1.035, "bond_order": 0.64}, {"atoms": "O11–H33", "length_ang": 1.23, "bond_order": 0.4}, {"atoms": "O12–H33", "length_ang": 1.185, "bond_order": 0.44}], "other_imaginary_modes_counted_as_real_per_cm": ["4i"]}, "the products' complex"], "barrier_at_25_C_kJ_per_mol": {"ωB97M-V": 42.3, "PBE0-D3(BJ)": 41.9, "r²SCAN-D4": 42.1, "LC-ωPBE-D3(BJ)": 45.4, "ωB97M-V in C-PCM": 39.1}}, "net_reaction": {"about": "That bond's reaction with the neutral reagent, between separate molecules in the continuum with no explicit water, each at 1 mol/L but for water, which is pure. Against eight measured equilibria, ωB97M-V's net reactions are 28 kJ/mol (109%) too favourable for the four in which HF replaces a borate's OH, and 6 (47%) off on average for the rest.", "smiles": "O + [SiH3][Si]([SiH3])([SiH3])Br >> Br + O[Si]([SiH3])([SiH3])[SiH3]", "free_energy_at_25_C_kJ_per_mol": {"ωB97M-V": 26.5, "PBE0-D3(BJ)": 33.8, "r²SCAN-D4": 24.9, "LC-ωPBE-D3(BJ)": 29.1, "CCSD(T)": 30.1, "ωB97M-V in C-PCM": 20.0}, "energy_without_thermal_terms_by_ωB97M-V_kJ_per_mol": 43.5}, "starts_in_the_search": 9328, "doubts": ["Some of these results are doubtful; see the notes after them."], "series": ["Si–Br, with H or SiH₃ on the centre, in which what changes is the number of SiH₃ groups on the centre", "Si(SiH₃)₃–Br with each etchant"], "structures_ang": {"the separate cluster": ["Si 1.921 -0.595 1.038", "Si -0.146 0.277 0.353", "Si -1.798 -1.371 0.111", "Si 0.032 1.670 -1.526", "Br -0.856 1.632 2.076", "H 1.742 -1.371 2.292", "H 2.877 0.517 1.278", "H 2.455 -1.486 -0.024", "H -1.923 -2.139 1.376", "H -3.098 -0.729 -0.208", "H -1.415 -2.291 -0.992", "H 0.496 0.867 -2.688", "H -1.294 2.265 -1.833", "H 1.008 2.754 -1.251"], "the reactants' complex": ["Si -3.331 -2.201 -0.261", "Si -1.305 -2.159 0.917", "Si -1.400 -1.503 3.165", "Si 0.656 -1.623 -0.249", "Br -0.972 -4.512 1.042", "O 0.241 1.993 1.725", "O 3.843 0.975 -0.256", "O 3.048 0.164 -2.823", "O -1.614 0.673 -2.040", "O 1.794 2.587 -0.229", "O 0.842 1.886 -2.513", "O -1.691 0.449 0.764", "H -4.266 -3.108 0.455", "H -3.968 -0.867 -0.388", "H -3.088 -2.756 -1.618", "H -0.288 -0.563 3.464", "H -2.691 -0.824 3.448", "H -1.278 -2.678 4.067", "H 0.896 -0.170 -0.341", "H 1.796 -2.255 0.467", "H 0.578 -2.206 -1.613", "H 0.881 2.245 0.956", "H 3.665 0.301 0.415", "H 3.056 1.621 -0.201", "H 3.416 0.354 -1.930", "H 2.245 0.731 -2.847", "H -0.753 1.114 -2.225", "H -1.664 0.633 -1.062", "H 2.067 3.514 -0.182", "H 0.768 1.465 2.343", "H 1.209 2.231 -1.613", "H 0.808 2.658 -3.097", "H -2.526 0.788 1.120", "H -0.973 1.041 1.140"], "held point 1": ["Si 0.181 0.537 -3.143", "Si -0.060 2.531 -1.929", "Si -2.233 2.959 -1.156", "Si 1.632 2.914 -0.338", "Br 0.220 4.153 -3.566", "O 1.707 -1.464 0.014", "O 2.642 -1.203 2.627", "O -2.180 -1.115 -0.267", "O -0.060 -0.642 3.305", "O -0.376 -2.953 0.047", "O -0.787 -3.219 2.590", "O -0.147 0.488 0.744", "H 1.569 0.467 -3.670", "H -0.766 0.562 -4.288", "H -0.088 -0.657 -2.310", "H -2.627 2.036 -0.065", "H -2.287 4.358 -0.657", "H -3.187 2.817 -2.287", "H 2.446 1.692 -0.123", "H 1.052 3.367 0.950", "H 2.524 3.987 -0.855", "H 2.123 -1.443 -0.859", "H 2.447 -1.325 1.672", "H 1.759 -0.984 2.999", "H -1.529 -1.895 -0.179", "H -2.872 -1.284 0.388", "H -0.152 -0.166 2.447", "H -0.355 -1.563 3.099", "H -0.415 -3.756 -0.491", "H 0.918 -2.125 -0.048", "H -0.130 -3.838 2.943", "H -0.609 -3.184 1.584", "H -0.947 0.036 0.386", "H 0.588 -0.089 0.435"], "the products' complex": ["Si -3.473 0.688 0.863", "Si -1.993 -0.981 0.131", "Si -1.715 -2.616 1.800", "Si -2.797 -1.972 -1.847", "Br 3.400 -1.087 1.938", "O -0.530 -0.210 -0.153", "O 2.041 3.180 0.815", "O 2.523 0.567 -2.328", "O 0.049 1.839 -1.914", "O 1.606 -1.544 -0.833", "O 0.801 1.031 1.963", "O 4.005 1.490 -0.173", "H -2.962 1.335 2.101", "H -3.644 1.735 -0.181", "H -4.800 0.083 1.152", "H -1.236 -1.999 3.066", "H -0.721 -3.637 1.373", "H -3.009 -3.299 2.065", "H -1.855 -3.014 -2.339", "H -2.962 -0.950 -2.916", "H -4.116 -2.610 -1.592", "H 0.269 -0.778 -0.412", "H 1.549 2.452 1.276", "H 2.338 3.771 1.523", "H 1.683 1.076 -2.265", "H 3.092 0.939 -1.610", "H -0.550 1.780 -2.673", "H -0.267 1.148 -1.287", "H 1.993 -0.857 -1.436", "H 2.167 -1.502 -0.026", "H 0.265 0.643 1.236", "H 1.555 0.406 2.052", "H 3.370 2.158 0.184", "H 3.923 0.733 0.446"], "held point 2": ["Si -1.086 -3.367 -0.478", "Si 1.196 -3.133 0.052", "Si 2.414 -1.702 -1.354", "Si 1.599 -2.820 2.341", "Br 2.163 -5.200 -0.372", "O -0.779 0.359 -2.233", "O -2.771 1.282 1.294", "O 0.454 3.710 1.345", "O -1.671 2.908 -2.231", "O -1.852 3.557 0.239", "O 1.470 1.208 1.462", "O -0.610 -0.319 0.443", "H -1.318 -4.763 -0.935", "H -1.929 -3.121 0.719", "H -1.482 -2.445 -1.570", "H 2.185 -0.274 -1.027", "H 3.859 -2.011 -1.190", "H 2.027 -1.953 -2.766", "H 1.076 -4.000 3.077", "H 3.063 -2.718 2.577", "H 0.933 -1.595 2.847", "H -1.474 -0.186 -2.631", "H -2.472 2.163 0.918", "H -2.048 0.666 1.038", "H -0.474 3.691 0.893", "H 0.990 4.313 0.809", "H -1.027 3.504 -2.640", "H -1.747 3.215 -1.248", "H -2.398 4.341 0.394", "H -1.125 1.292 -2.266", "H 1.136 2.144 1.391", "H 2.193 1.149 0.820", "H 0.152 0.194 0.798", "H -0.644 -0.086 -0.514"], "intermediate 1": ["Si -1.265 -2.955 -0.607", "Si 0.774 -2.015 0.050", "Si 2.523 -2.047 -1.503", "Si 1.338 -2.180 2.314", "Br 1.484 -4.816 0.170", "O -0.565 0.575 -2.221", "O -1.966 0.650 1.712", "O 0.467 3.760 0.718", "O -2.466 2.353 -1.782", "O -1.989 3.062 0.622", "O 1.831 1.510 0.951", "O 0.291 -0.251 0.000", "H -1.822 -3.822 0.462", "H -2.262 -1.877 -0.872", "H -1.120 -3.746 -1.854", "H 2.225 -2.945 -2.647", "H 2.723 -0.674 -2.057", "H 3.805 -2.461 -0.878", "H 1.186 -0.850 2.976", "H 0.444 -3.133 3.019", "H 2.750 -2.604 2.490", "H -1.292 1.258 -2.082", "H -2.015 1.584 1.340", "H -1.252 0.237 1.196", "H -0.539 3.521 0.671", "H 0.669 4.205 -0.118", "H -2.327 2.665 -0.805", "H -3.335 1.925 -1.799", "H -2.598 3.724 0.979", "H 0.136 1.029 -2.713", "H 1.954 1.356 1.901", "H 1.334 2.383 0.878", "H 0.937 0.464 0.400", "H -0.059 0.116 -0.912"], "saddle 1": ["Si -1.255 -2.904 -0.612", "Si 0.772 -1.930 0.043", "Si 2.529 -2.118 -1.493", "Si 1.348 -2.198 2.296", "Br 1.420 -4.877 0.183", "O -0.523 0.642 -2.252", "O -1.878 0.644 1.705", "O 0.436 3.710 0.694", "O -2.548 2.298 -1.765", "O -2.000 3.064 0.619", "O 1.742 1.537 0.961", "O 0.368 -0.202 0.004", "H -1.836 -3.751 0.460", "H -2.247 -1.825 -0.901", "H -1.114 -3.708 -1.852", "H 2.197 -3.020 -2.625", "H 2.803 -0.770 -2.080", "H 3.791 -2.576 -0.858", "H 1.256 -0.874 2.984", "H 0.420 -3.120 2.997", "H 2.743 -2.676 2.463", "H -1.289 1.271 -2.098", "H -1.972 1.576 1.342", "H -1.150 0.269 1.178", "H -0.589 3.486 0.654", "H 0.651 4.136 -0.150", "H -2.385 2.630 -0.804", "H -3.380 1.802 -1.731", "H -2.592 3.731 0.995", "H 0.148 1.158 -2.725", "H 1.836 1.376 1.914", "H 1.224 2.427 0.858", "H 1.056 0.635 0.484", "H 0.016 0.159 -0.887"]}, "notes_on_the_results": {"doubts": ["The highest point of the climb is held point 1, and no saddle, so the barrier is only a rough one."]}, "run_times": ["search by a learned potential (OrbMol-v2) plus a model of solvation (34 atoms): 753 s on 32 vCPUs (AMD EPYC).", "convergence of saddles, with the descents to their ends, by B3LYP-D4 in C-PCM water, in PySCF, 3 runs (34 atoms): 569 to 1,487 s each on 16 vCPUs (AMD EPYC, Intel Xeon).", "relaxation of the lowest candidates by B3LYP-D4 in C-PCM water, in PySCF, 3 runs (34 atoms): 730 to 1,150 s each on 16 vCPUs (AMD EPYC, Intel Xeon).", "vibrations by B3LYP-D4 in C-PCM water, in PySCF, 6 runs (34 atoms): 922 to 1,965 s each on 32 vCPUs (AMD EPYC, Intel Xeon).", "search by a learned potential (OrbMol-v2) plus a model of solvation, 3 runs (14 to 20 atoms): 21 to 803 s each on 16 vCPUs (AMD EPYC).", "relaxation of the lowest candidates by B3LYP-D4 in C-PCM water, in PySCF (14 atoms): 30 s on 8 vCPUs (Intel Xeon).", "vibrations by B3LYP-D4 in C-PCM water, in PySCF, 3 runs (14 to 20 atoms): 125 to 323 s each on 16 vCPUs (AMD EPYC, Intel Xeon).", "relaxation of the lowest candidates by B3LYP-D4 in C-PCM water, in PySCF, 4 runs (2 to 20 atoms): 16 to 267 s each on 4 vCPUs (AMD EPYC).", "search by a learned potential (OrbMol-v2) plus a model of solvation, 2 runs (2 to 3 atoms): 10 to 18 s each on 4 vCPUs (AMD EPYC).", "vibrations by B3LYP-D4 in C-PCM water, in PySCF, 2 runs (2 to 3 atoms): 7 s each on 4 vCPUs (AMD EPYC).", "def2-TZVPD single points in PySCF, in four functionals in SMD water, and in ωB97M-V also in C-PCM and a vacuum, 6 runs (34 atoms): 885 to 1,187 s each on 8 vCPUs (AMD EPYC, Intel Xeon).", "def2-TZVPD single points in PySCF, in four functionals in SMD water, and in ωB97M-V also in C-PCM and a vacuum, 5 runs (2 to 20 atoms): 16 to 290 s each on 4 vCPUs (AMD EPYC, Intel Xeon)."]}